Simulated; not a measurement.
{"film": "amorphous In–Ga–Zn oxide (In:Ga:Zn = 2:2:1)", "defect": "one added H", "method": "Plane-wave PAW DFT in VASP 6.6.1, with the potentials In_d, Ga_d_GW, Zn, O and H, at 450 eV, in a periodic amorphous cell of about 72 metal atoms, made self-consistent at the one k-point (¼, ¼, ¼). Each run begins with a rough one in PBEsol, which in a charged cell gives a BRMIX warning, as it starts from neutral atoms. Every run is a single point at a structure that r²SCAN relaxed in our DFT code, in a cell that a learned potential had quenched. A defect's structure is a minimum from a search about one site. It needn't be the lowest there, nor its charge the stable one. The cell has one defect for about 100 O, and a uniform background cancels any charge. Its O are matched to the perfect film's by the least movement, which also names any vacant site, and a distance from the defect is from the nearest of that site and its H. r²SCAN and LAK are meta-GGAs, and HSE06 is a screened hybrid. A shift is a core electron's binding energy, as XPS sees it, less its element's mean in the perfect cell. An initial-state shift has no hole, and is that of the depth of r²SCAN's 1s level, for the metals too. A shift with the hole comes from the cost in total energy of taking an electron from one atom's O 1s, In 3d, Ga 2p or Zn 2p shell and out of the cell, while the valence electrons relax, without spin, and the atoms and the other core electrons are held. That cost less the 1s level's depth is set against its mean over eight O, or two atoms of that metal, drawn at random from the perfect cell, and the difference is added to the initial-state shift. A defect's cell is aligned with the perfect one on the levels of the half of the atoms that lie furthest from the defect. The atoms described are any hydroxyl's O, the nearest metal to any H on metal and, where electrons are trapped, the nearby metal or pair of metals whose spheres gain most s electrons in r²SCAN. Beside an H, those must also match the metals that hold the electrons in our DFT code. If that leaves no O or no metal, the most changed one is added, which is that within 4 Å whose 1s level the defect moves most, up or down. In, Ga and Zn count as bonded to O within 2.65, 2.35 and 2.5 Å, and to H within 2.45, 2.2 and 2.25, and H to O within 1.3.", "film's_making": "The film is modelled by 8 cubic, periodic and stoichiometric cells of 168 atoms, with no surface and no hydrogen of their own. A learned potential cooled each from a melt, at 10 K/ps from 1,900 to 700 K, at no pressure. r²SCAN relaxed the cells to zero pressure, though a cube keeps a shear stress of about 1 GPa, and aged them: it put a vacancy (neutral, and +2) or a proton at each O, or a hydride beside each metal atom, relaxed, undid that and relaxed again, and kept any form that was over 0.04 eV lower with no O–O or metal–metal bond. A wider search can still find lower ones. A sputtered or ALD film isn't made so, and its structure may differ.", "known_errors": "An initial-state shift can have the wrong sign beside a defect: in our first 450 or so defects, r²SCAN's hole added 0.4 to 1.0 eV at a hydroxyl, and took 0.3 to 1.0 eV from a metal with trapped electrons, 0.2 ± 0.1 from a hydride's metal and 0.1 ± 0.2 from an O beside a vacancy. Beside a charged defect that was alone, with no free carriers, the shifts would be roughly 0.2 eV higher for each positive charge and lower for each negative one, which can be 100% of them, and that isn't added. The few drawn atoms leave the zero of the shifts with a hole unsure by about 0.04 eV, or 8% of a shift of 0.5 eV. In five defects' cells, a cutoff of 600 eV or four k-points moved r²SCAN's shifts by at most 0.01 eV, or 2% of their mean size. Between gases, such shifts were within about 5% of those of PySCF with all electrons, though each metal had only two or three gases. No larger cell was tried, and no second code has repeated a film.", "lab_check": "Against hydroxyls' measured O 1s shifts in eight crystalline hydroxides and oxyhydroxides, r²SCAN's were 14% (0.16 eV) off on average, mostly too small, which passes our bar of 25%. LAK's and HSE06's were 12% off. In amorphous InGaZnO₄, ZnGa₂O₄ and ZnAl₂O₄, seven separations of O 1s from a metal's line, less the same in that metal's own oxide, were 92% (0.23 eV) off in r²SCAN, which misses that bar, though the sources themselves scatter by 0.1 to 0.3 eV. The shifts of metal–metal bonds in GaSe and InSe had the right sign and were 33% too small, but are too few for a test. No shift at a vacancy or a hydride was checked.", "series": "XPS shifts: added H atoms in amorphous In–Ga–Zn oxide (In:Ga:Zn = 2:2:1)", "cell": {"name": "cell 2, site 127", "atoms_with_no_defect": "In28 Ga28 Zn14 O98", "side_Å": 12.9, "film's_density_g/cm³": 5.88}, "charge": "+1", "hydrogen_is": "a hydroxyl", "atoms_within_4_Å_of_the_defect_or_described_below,_by_their_numbers_in_this_cell,_xyz_in_Å": "H 168: 0.00 0.00 0.00; O 127: 0.19 0.73 -0.60; Ga 35: 0.10 -0.05 -2.32; O 86: 1.09 -2.09 -0.33; Zn 61: 1.87 1.80 0.21; O 163: -2.41 -0.71 -0.80; O 149: -0.78 -1.78 1.81; O 79: -1.72 1.39 1.68; Ga 42: -2.76 0.62 0.36; O 150: 0.96 1.80 2.20; O 136: 3.00 0.26 -0.26; In 11: -0.63 0.10 2.99; Ga 48: 2.79 -1.48 0.14; Ga 32: 0.67 -2.85 1.36; O 74: -0.49 -1.74 -2.82; O 148: 1.85 -0.01 -2.93; O 117: -1.05 1.14 -3.14; Ga 45: 0.46 -2.96 -1.83; O 88: 2.30 -1.99 1.85; In 24: -0.42 3.29 1.63; O 144: -3.10 1.96 -0.90; In 3: -2.67 -2.81 -0.52; O 100: 1.87 3.20 -1.26; O 153: -0.98 3.83 -0.34", "about_this_form": ["The film doesn't go back once this defect is undone, so its changes include a lasting rearrangement."], "atoms": [{"line": "O 1s of atom 127", "is": "a hydroxyl's O", "neighbours_(and_how_many_O_each_metal_has)": "Ga at 1.89 Å (4 O), Zn at 2.15 Å (5 O); H at 0.967 Å", "from_the_defect_Å": 0.97, "in_the_perfect_film": "Ga at 1.87 Å (4 O), Ga at 1.88 Å (4 O), Zn at 2.10 Å (5 O)", "moved_from_there_Å": 0.25, "initial-state_shift_in_r²SCAN_eV": 0.88, "of_which_the_change_from_the_perfect_film_eV": 0.71, "shift_with_the_hole_eV": {"r²SCAN": 1.72, "LAK": 1.87, "HSE06": 1.75}}, {"line": "Ga 2p of atom 35", "is": "the most changed metal within 4 Å", "neighbours": "O at 1.84, 1.85, 1.86 and 1.89 Å; nearest metal Ga at 2.97 Å", "from_the_defect_Å": 2.32, "in_the_perfect_film": "O at 1.85, 1.85, 1.86 and 1.88 Å; nearest metal Ga at 3.02 Å", "moved_from_there_Å": 0.06, "initial-state_shift_in_r²SCAN_eV": 0.33, "of_which_the_change_from_the_perfect_film_eV": 0.25, "shift_with_the_hole_eV": {"r²SCAN": 0.42, "LAK": 0.43, "HSE06": 0.46}}], "other_atoms_within_4_Å": {"columns": "the atom (and its neighbours), its distance from the defect in Å, its initial-state shift in r²SCAN, and the change in that from the perfect film, in eV", "rows": ["O 86 (Ga3) 2.38 0.58 0.02", "Zn 61 (5 O) 2.60 0.42 -0.03", "O 163 (In2Ga) 2.64 0.18 0.28", "O 149 (InGa2) 2.66 0.61 -0.07", "O 79 (In2GaZn) 2.78 0.54 -0.07", "Ga 42 (4 O) 2.85 0.08 0.05", "O 150 (In2GaZn) 3.00 0.94 -0.02", "O 136 (Ga2Zn) 3.03 0.42 -0.04", "In 11 (6 O, was 5 O) 3.06 0.51 -0.07", "Ga 48 (4 O) 3.16 0.41 -0.05", "Ga 32 (4 O) 3.23 0.52 -0.03", "O 74 (InGa2) 3.35 0.12 0.24", "O 148 (Ga2Zn) 3.47 0.34 0.04", "O 117 (InGa2) 3.50 0.54 0.37", "Ga 45 (4 O) 3.51 -0.13 0.05", "O 88 (Ga3) 3.56 0.73 -0.04", "In 24 (5 O) 3.69 0.58 -0.14", "O 144 (InGa2, was In2Ga2) 3.77 0.18 -0.19", "In 3 (5 O) 3.92 -0.06 0.04", "O 100 (InGaZn2) 3.92 0.10 0.00", "O 153 (In2GaZn) 3.96 0.15 0.07"]}, "initial-state_shifts_in_r²SCAN_of_the_cell's_97_O_other_than_a_hydroxyl's": {"mean_change_from_the_perfect_film_of_the_13_within_4_Å_eV": 0.05, "greatest_eV": {"here": 0.94, "at_the_same_sites_in_the_perfect_film": 0.96}, "number_over_+0.8_eV": {"here": 1, "at_the_same_sites_in_the_perfect_film": 1}}, "rough_addition_to_the_shifts_beside_the_defect_if_it_were_alone,_with_no_background_or_free_carriers,_as_a_point_charge_in_the_film's_calculated_static_permittivity_eV": 0.21, "mean_seconds_for_one_hole_on_16_vCPUs,_with_the_last_two_starting_from_r²SCAN's_orbitals": {"the start in PBEsol": 368, "r²SCAN": 845, "LAK": 1023, "HSE06": 4082}, "run_times": ["r²SCAN ground state, with core levels and field gradients, in VASP, 2 runs (168 to 169 atoms): 610 to 746 s each on 16 vCPUs (AMD EPYC, Intel Xeon).", "single points with a core hole in r²SCAN, then LAK, then HSE06, in VASP, 2 runs (169 atoms): 5,691 to 6,951 s each on 16 vCPUs (AMD EPYC, Intel Xeon).", "LAK ground state, with core levels and field gradients, in VASP (169 atoms): 654 s on 16 vCPUs (Intel Xeon).", "HSE06 ground state, with core levels and field gradients, in VASP (169 atoms): 2,859 s on 16 vCPUs (Intel Xeon)."]}